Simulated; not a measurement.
{"material": "amorphous La₀.₅Ta₀.₅O₁.₂₂N₀.₅₂ on GaN", "family": "amorphous insulators on GaN and silicon carbide", "design": {"channel": "GaN", "host": "Ta", "guest": "La", "share": 0.5, "nitrogen": 0.3}, "what": "one periodic stack of amorphous La₀.₅Ta₀.₅O₁.₂₂N₀.₅₂ and GaN(0001), with two interfaces", "formula": "Ga120La19Ta19H18N142O52", "method": "Quenched from the melt with the learned potential PET-MAD, and partly relaxed in r²SCAN with the channel's inner planes held. The barriers use this stack's line-up, HSE06 edges for the channel, and dielectric-dependent PBE0 edges for the vibrating glass. The channel is two mirrored halves, whose backs are capped with hydrogen and face each other across a gap.", "check_against_measurements": {"summary": "Barriers for holes were compared with 18 photoemission values from three groups, mostly of simple oxides on GaN. A change of insulator within one group's values was 0.63 eV off, against 1.03 eV for predicting no change, but among the metal oxides alone it was hardly better than predicting no change. Barriers for electrons failed the same check (1.6 eV off, no better than no change), and oxynitrides, the interface's own dipole and the other properties are unchecked.", "properties": {"barrier for holes": {"bar": "missed, with an error in a change of 0.63 eV, where 0.5 was allowed and predicting no change gives 1.03", "least_change_taken_as_resolved": "0.65 eV"}}, "failed": {"barrier for electrons": "an error in a change of 1.63 eV, against a bar of 0.50 and 1.60 for predicting no change"}}, "known_limit": "Against 12 measured cases on GaN and SiC, ten of this method's conduction edges were within about 0.8 eV, as often high as low. MgO's was about 3 eV too low, and that of an oxide of Al and Ti 1.5 eV too high. So a change in the barrier for electrons between insulators was no better than predicting none.", "caveats": ["By our own rule, a cell is partly crystallised if its cations' strongest Bragg peak is over half a perfect crystal's. Glassy ones have 0.15 to 0.4 of it, and some lie between.", "The hybrid's gaps of these glasses can miss those of real films by about 2 eV either way. Silica's is 9.9 eV against a measured 8.9 (Afanas'ev and Stesmans, 2000), and MgO's barriers on GaN are 2.3 eV for holes and 0.1 for electrons, against a measured 1.2 and 2.8 (Supardan and colleagues, 2019)."], "against_photoemission": "This very pair wasn't compared. In the check's La₂O₃ on GaN, the barrier for holes is 0.97 eV below one group's measured value. In the check's Ta₂O₅ on GaN, the insulator's conduction edge over the channel's valence edge is 0.78 eV above one group's measured value, and the barrier for holes is 0.44 eV above one group's measured value. Nitrogen moves the valence edge, and this design may miss by another amount.", "quench_ps": 13.8, "partly_crystallised": false, "strongest_bragg_peak_of_the_cations": 0.22, "barriers_ev": {"electrons": 1.851, "holes": -0.757}, "r2scan_gap_at_one_k_point_ev": 1.347, "largest_force_left_ev_angstrom": 0.095, "structure_from_learned_potential": {"lattice_angstrom": [[9.567, 5.524, 0.0], [-9.567, 5.524, 0.0], [0.0, 0.0, 47.282]], "sites_fractional": [["Ga", 0.0024, 0.5012, 0.5943], ["Ga", 0.1667, 0.8322, 0.5933], ["Ga", 0.0062, 0.0014, 0.5925], ["Ga", 0.1687, 0.3347, 0.5982], ["Ga", 0.3335, 0.6676, 0.5949], ["Ga", 0.3333, 0.1653, 0.5926], ["Ga", 0.4968, 0.492, 0.5923], ["Ga", 0.669, 0.8326, 0.5934], ["Ga", 0.5007, 0.9998, 0.5855], ["Ga", 0.6655, 0.3351, 0.5911], ["Ga", 0.8334, 0.6652, 0.5852], ["Ga", 0.8385, 0.165, 0.5938], ["N", 0.1681, 0.6673, 0.5802], ["N", 0.3323, 0.9974, 0.5787], ["N", 0.1691, 0.1711, 0.5801], ["N", 0.3331, 0.5007, 0.5811], ["N", 0.502, 0.8325, 0.5798], ["N", 0.4986, 0.3294, 0.578], ["N", 0.6642, 0.663, 0.5796], ["N", 0.8361, 0.9977, 0.5799], ["N", 0.6702, 0.1677, 0.58], ["N", 0.8353, 0.4989, 0.5789], ["N", 0.0012, 0.8322, 0.5788], ["N", 0.003, 0.3344, 0.5811], ["Ga", 0.167, 0.6665, 0.5388], ["Ga", 0.3316, 1.0, 0.5372], ["Ga", 0.1672, 0.1689, 0.5388], ["Ga", 0.3317, 0.499, 0.5394], ["Ga", 0.4996, 0.8308, 0.5377], ["Ga", 0.4992, 0.3328, 0.5375], ["Ga", 0.6644, 0.6659, 0.5375], ["Ga", 0.834, 1.0, 0.5385], ["Ga", 0.6692, 0.1682, 0.5375], ["Ga", 0.8345, 0.4986, 0.5372], ["Ga", 0.0019, 0.8352, 0.5372], ["Ga", 0.0018, 0.3337, 0.5394], ["N", 0.0, 0.5, 0.5249], ["N", 0.1667, 0.8333, 0.5249], ["N", 0.0, 0.0, 0.5249], ["N", 0.1667, 0.3333, 0.5249], ["N", 0.3333, 0.6667, 0.5249], ["N", 0.3333, 0.1667, 0.5249], ["N", 0.5, 0.5, 0.5249], ["N", 0.6667, 0.8333, 0.5249], ["N", 0.5, 0.0, 0.5249], ["N", 0.6667, 0.3333, 0.5249], ["N", 0.8333, 0.6667, 0.5249], ["N", 0.8333, 0.1667, 0.5249], ["Ga", 0.0, 0.5, 0.4835], ["Ga", 0.1667, 0.8333, 0.4835], ["Ga", 0.0, 0.0, 0.4835], ["Ga", 0.1667, 0.3333, 0.4835], ["Ga", 0.3333, 0.6667, 0.4835], ["Ga", 0.3333, 0.1667, 0.4835], ["Ga", 0.5, 0.5, 0.4835], ["Ga", 0.6667, 0.8333, 0.4835], ["Ga", 0.5, 0.0, 0.4835], ["Ga", 0.6667, 0.3333, 0.4835], ["Ga", 0.8333, 0.6667, 0.4835], ["Ga", 0.8333, 0.1667, 0.4835], ["N", 0.1667, 0.6667, 0.47], ["N", 0.3333, 1.0, 0.47], ["N", 0.1667, 0.1667, 0.47], ["N", 0.3333, 0.5, 0.47], ["N", 0.5, 0.8333, 0.47], ["N", 0.5, 0.3333, 0.47], ["N", 0.6667, 0.6667, 0.47], ["N", 0.8333, 1.0, 0.47], ["N", 0.6667, 0.1667, 0.47], ["N", 0.8333, 0.5, 0.47], ["N", 0.0, 0.8333, 0.47], ["N", 1.0, 0.3333, 0.47], ["Ga", 0.1667, 0.6667, 0.4286], ["Ga", 0.3333, 1.0, 0.4286], ["Ga", 0.1667, 0.1667, 0.4286], ["Ga", 0.3333, 0.5, 0.4286], ["Ga", 0.5, 0.8333, 0.4286], ["Ga", 0.5, 0.3333, 0.4286], ["Ga", 0.6667, 0.6667, 0.4286], ["Ga", 0.8333, 1.0, 0.4286], ["Ga", 0.6667, 0.1667, 0.4286], ["Ga", 0.8333, 0.5, 0.4286], ["Ga", 0.0, 0.8333, 0.4286], ["Ga", 1.0, 0.3333, 0.4286], ["N", 0.0, 0.5, 0.4151], ["N", 0.1667, 0.8333, 0.4151], ["N", 0.0, 0.0, 0.4151], ["N", 0.1667, 0.3333, 0.4151], ["N", 0.3333, 0.6667, 0.4151], ["N", 0.3333, 0.1667, 0.4151], ["N", 0.5, 0.5, 0.4151], ["N", 0.6667, 0.8333, 0.4151], ["N", 0.5, 0.0, 0.4151], ["N", 0.6667, 0.3333, 0.4151], ["N", 0.8333, 0.6667, 0.4151], ["N", 0.8333, 0.1667, 0.4151], ["Ga", 0.0, 0.5, 0.3737], ["Ga", 0.1667, 0.8333, 0.3737], ["Ga", 0.0, 0.0, 0.3737], ["Ga", 0.1667, 0.3333, 0.3737], ["Ga", 0.3333, 0.6667, 0.3737], ["Ga", 0.3333, 0.1667, 0.3737], ["Ga", 0.5, 0.5, 0.3737], ["Ga", 0.6667, 0.8333, 0.3737], ["Ga", 0.5, 0.0, 0.3737], ["Ga", 0.6667, 0.3333, 0.3737], ["Ga", 0.8333, 0.6667, 0.3737], ["Ga", 0.8333, 0.1667, 0.3737], ["N", 0.1667, 0.6667, 0.3602], ["N", 0.3333, 1.0, 0.3602], ["N", 0.1667, 0.1667, 0.3602], ["N", 0.3333, 0.5, 0.3602], ["N", 0.5, 0.8333, 0.3602], ["N", 0.5, 0.3333, 0.3602], ["N", 0.6667, 0.6667, 0.3602], ["N", 0.8333, 1.0, 0.3602], ["N", 0.6667, 0.1667, 0.3602], ["N", 0.8333, 0.5, 0.3602], ["N", 0.0, 0.8333, 0.3602], ["N", 1.0, 0.3333, 0.3602], ["H", 0.3333, 1.0, 0.3386], ["H", 0.1667, 0.1667, 0.3386], ["H", 0.3333, 0.5, 0.3386], ["H", 0.5, 0.8333, 0.3386], ["H", 0.6667, 0.6667, 0.3386], ["H", 0.6667, 0.1667, 0.3386], ["H", 0.8333, 0.5, 0.3386], ["H", 0.0, 0.8333, 0.3386], ["H", 1.0, 0.3333, 0.3386], ["Ga", 0.0084, 0.5097, 0.9984], ["Ga", 0.1789, 0.8346, 0.0009], ["Ga", 0.0004, 0.0033, 0.0086], ["Ga", 0.16, 0.3352, 0.0001], ["Ga", 0.3389, 0.6665, 0.9996], ["Ga", 0.3343, 0.1757, 0.999], ["Ga", 0.5102, 0.5079, 0.0012], ["Ga", 0.6687, 0.8375, 0.9988], ["Ga", 0.4997, 0.0016, 0.9995], ["Ga", 0.6696, 0.3363, 0.0075], ["Ga", 0.8372, 0.6736, 0.0001], ["Ga", 0.8384, 0.177, 0.999], ["N", 0.1723, 0.6683, 0.0148], ["N", 0.338, 0.0097, 0.0131], ["N", 0.1662, 0.1718, 0.0144], ["N", 0.3354, 0.4957, 0.0133], ["N", 0.5035, 0.8372, 0.0135], ["N", 0.5025, 0.3366, 0.0141], ["N", 0.6749, 0.6768, 0.0146], ["N", 0.8342, 0.0067, 0.0136], ["N", 0.6683, 0.1682, 0.0139], ["N", 0.8372, 0.5062, 0.0129], ["N", 0.0082, 0.8377, 0.0131], ["N", 0.9988, 0.3406, 0.0142], ["Ga", 0.1677, 0.6662, 0.0553], ["Ga", 0.3345, 0.0015, 0.0547], ["Ga", 0.1688, 0.1696, 0.0561], ["Ga", 0.3333, 0.4998, 0.0547], ["Ga", 0.4999, 0.8332, 0.0546], ["Ga", 0.4986, 0.3336, 0.0559], ["Ga", 0.6677, 0.6685, 0.0554], ["Ga", 0.8308, 0.0004, 0.0557], ["Ga", 0.6666, 0.1648, 0.0557], ["Ga", 0.8361, 0.5023, 0.0555], ["Ga", 0.0014, 0.8321, 0.0558], ["Ga", 0.9999, 0.3345, 0.055], ["N", 0.0, 0.5, 0.0685], ["N", 0.1667, 0.8333, 0.0685], ["N", 0.0, 0.0, 0.0685], ["N", 0.1667, 0.3333, 0.0685], ["N", 0.3333, 0.6667, 0.0685], ["N", 0.3333, 0.1667, 0.0685], ["N", 0.5, 0.5, 0.0685], ["N", 0.6667, 0.8333, 0.0685], ["N", 0.5, 0.0, 0.0685], ["N", 0.6667, 0.3333, 0.0685], ["N", 0.8333, 0.6667, 0.0685], ["N", 0.8333, 0.1667, 0.0685], ["Ga", 0.0, 0.5, 0.1099], ["Ga", 0.1667, 0.8333, 0.1099], ["Ga", 0.0, 0.0, 0.1099], ["Ga", 0.1667, 0.3333, 0.1099], ["Ga", 0.3333, 0.6667, 0.1099], ["Ga", 0.3333, 0.1667, 0.1099], ["Ga", 0.5, 0.5, 0.1099], ["Ga", 0.6667, 0.8333, 0.1099], ["Ga", 0.5, 0.0, 0.1099], ["Ga", 0.6667, 0.3333, 0.1099], ["Ga", 0.8333, 0.6667, 0.1099], ["Ga", 0.8333, 0.1667, 0.1099], ["N", 0.1667, 0.6667, 0.1234], ["N", 0.3333, 1.0, 0.1234], ["N", 0.1667, 0.1667, 0.1234], ["N", 0.3333, 0.5, 0.1234], ["N", 0.5, 0.8333, 0.1234], ["N", 0.5, 0.3333, 0.1234], ["N", 0.6667, 0.6667, 0.1234], ["N", 0.8333, 1.0, 0.1234], ["N", 0.6667, 0.1667, 0.1234], ["N", 0.8333, 0.5, 0.1234], ["N", 0.0, 0.8333, 0.1234], ["N", 1.0, 0.3333, 0.1234], ["Ga", 0.1667, 0.6667, 0.1648], ["Ga", 0.3333, 1.0, 0.1648], ["Ga", 0.1667, 0.1667, 0.1648], ["Ga", 0.3333, 0.5, 0.1648], ["Ga", 0.5, 0.8333, 0.1648], ["Ga", 0.5, 0.3333, 0.1648], ["Ga", 0.6667, 0.6667, 0.1648], ["Ga", 0.8333, 1.0, 0.1648], ["Ga", 0.6667, 0.1667, 0.1648], ["Ga", 0.8333, 0.5, 0.1648], ["Ga", 0.0, 0.8333, 0.1648], ["Ga", 1.0, 0.3333, 0.1648], ["N", 0.0, 0.5, 0.1783], ["N", 0.1667, 0.8333, 0.1783], ["N", 0.0, 0.0, 0.1783], ["N", 0.1667, 0.3333, 0.1783], ["N", 0.3333, 0.6667, 0.1783], ["N", 0.3333, 0.1667, 0.1783], ["N", 0.5, 0.5, 0.1783], ["N", 0.6667, 0.8333, 0.1783], ["N", 0.5, 0.0, 0.1783], ["N", 0.6667, 0.3333, 0.1783], ["N", 0.8333, 0.6667, 0.1783], ["N", 0.8333, 0.1667, 0.1783], ["Ga", 0.0, 0.5, 0.2197], ["Ga", 0.1667, 0.8333, 0.2197], ["Ga", 0.0, 0.0, 0.2197], ["Ga", 0.1667, 0.3333, 0.2197], ["Ga", 0.3333, 0.6667, 0.2197], ["Ga", 0.3333, 0.1667, 0.2197], ["Ga", 0.5, 0.5, 0.2197], ["Ga", 0.6667, 0.8333, 0.2197], ["Ga", 0.5, 0.0, 0.2197], ["Ga", 0.6667, 0.3333, 0.2197], ["Ga", 0.8333, 0.6667, 0.2197], ["Ga", 0.8333, 0.1667, 0.2197], ["N", 0.1667, 0.6667, 0.2333], ["N", 0.3333, 1.0, 0.2333], ["N", 0.1667, 0.1667, 0.2333], ["N", 0.3333, 0.5, 0.2333], ["N", 0.5, 0.8333, 0.2333], ["N", 0.5, 0.3333, 0.2333], ["N", 0.6667, 0.6667, 0.2333], ["N", 0.8333, 1.0, 0.2333], ["N", 0.6667, 0.1667, 0.2333], ["N", 0.8333, 0.5, 0.2333], ["N", 0.0, 0.8333, 0.2333], ["N", 1.0, 0.3333, 0.2333], ["H", 0.3333, 1.0, 0.2548], ["H", 0.1667, 0.1667, 0.2548], ["H", 0.3333, 0.5, 0.2548], ["H", 0.5, 0.8333, 0.2548], ["H", 0.6667, 0.6667, 0.2548], ["H", 0.6667, 0.1667, 0.2548], ["H", 0.8333, 0.5, 0.2548], ["H", 0.0, 0.8333, 0.2548], ["H", 1.0, 0.3333, 0.2548], ["N", 0.3397, 0.8773, 0.7942], ["N", 0.8308, 0.1872, 0.9587], ["La", 0.0067, 0.9703, 0.8169], ["La", 0.8399, 0.9754, 0.6613], ["N", 0.4618, 0.1436, 0.7319], ["La", 0.7369, 0.274, 0.8741], ["O", 0.5349, 0.6374, 0.9107], ["Ta", 0.6054, 0.225, 0.7638], ["O", 0.0289, 0.9914, 0.6308], ["O", 0.3482, 0.8015, 0.9079], ["O", 0.0617, 0.7669, 0.8249], ["Ta", 0.7166, 0.6011, 0.7095], ["N", 0.5097, 0.2629, 0.7941], ["O", 0.166, 0.8488, 0.6319], ["O", 0.1497, 0.7119, 0.7459], ["N", 0.6923, 0.8561, 0.9582], ["O", 0.7928, 0.3849, 0.7747], ["N", 0.3428, 0.1531, 0.6319], ["N", 0.0686, 0.7359, 0.9139], ["La", 0.7127, 0.5503, 0.7824], ["O", 0.2081, 0.8931, 0.6841], ["N", 0.1667, 0.6209, 0.8577], ["N", 0.9619, 0.2483, 0.9006], ["O", 0.8966, 0.0516, 0.785], ["N", 0.0147, 0.5354, 0.9588], ["La", 0.1646, 0.6681, 0.6631], ["O", 0.2685, 0.2892, 0.8971], ["La", 0.0531, 0.8667, 0.7222], ["La", 0.6757, 0.6002, 0.8667], ["Ta", 0.0113, 0.5632, 0.8355], ["O", 0.9593, 0.3673, 0.8419], ["O", 0.3448, 0.3396, 0.8437], ["N", 0.4746, 0.5062, 0.7928], ["La", 0.7462, 0.9379, 0.7488], ["O", 0.7076, 0.751, 0.69], ["O", 0.5104, 0.9028, 0.7165], ["O", 0.6623, 0.3502, 0.6297], ["Ta", 0.185, 0.0078, 0.6558], ["Ta", 0.5924, 0.0995, 0.7056], ["O", 0.5501, 0.7609, 0.769], ["O", 0.9858, 0.9989, 0.913], ["O", 0.7592, 0.6095, 0.9126], ["Ta", 0.5644, 0.706, 0.8102], ["O", 0.3223, 0.1989, 0.6821], ["La", 0.4976, 0.637, 0.6601], ["La", 0.1677, 0.9959, 0.9372], ["O", 0.4917, 0.6299, 0.8474], ["N", 0.2831, 0.309, 0.7322], ["La", 0.3352, 0.4342, 0.9384], ["Ta", 0.3765, 0.3193, 0.8048], ["La", 0.5208, 0.8198, 0.8756], ["Ta", 0.9813, 0.3471, 0.9348], ["Ta", 0.8836, 0.0382, 0.8879], ["O", 0.6837, 0.1806, 0.8303], ["Ta", 0.116, 0.2091, 0.7556], ["Ta", 0.4978, 0.304, 0.6531], ["La", 0.3665, 0.7075, 0.7389], ["O", 0.3152, 0.5879, 0.6942], ["Ta", 0.3469, 0.208, 0.874], ["N", 0.8865, 0.612, 0.7016], ["La", 0.9527, 0.4654, 0.734], ["O", 0.7603, 0.8483, 0.8755], ["O", 0.8567, 0.4149, 0.9153], ["N", 0.568, 0.194, 0.6751], ["O", 0.7345, 0.2549, 0.7269], ["O", 0.3396, 0.685, 0.6336], ["O", 0.1732, 0.3417, 0.6372], ["O", 0.1681, 0.5035, 0.9164], ["N", 0.5557, 0.5336, 0.9626], ["O", 0.2118, 0.8348, 0.9628], ["O", 0.7843, 0.721, 0.7433], ["La", 0.1735, 0.3342, 0.6834], ["O", 0.9727, 0.1087, 0.8526], ["O", 0.0779, 0.8866, 0.7736], ["O", 0.8356, 0.1528, 0.6323], ["O", 0.06, 0.5682, 0.7953], ["O", 0.9921, 0.5139, 0.6327], ["O", 0.5232, 0.0118, 0.9605], ["O", 0.4956, 0.4642, 0.6309], ["O", 0.8367, 0.5228, 0.8534], ["O", 0.5443, 0.3168, 0.8745], ["O", 0.3068, 0.2003, 0.962], ["O", 0.9981, 0.0482, 0.7344], ["Ta", 0.522, 0.0028, 0.8159], ["O", 0.0377, 0.3259, 0.7564], ["La", 0.8241, 0.3177, 0.6595], ["Ta", 0.4356, 0.2937, 0.7165], ["N", 0.7413, 0.7276, 0.8145], ["O", 0.0203, 0.4175, 0.6904], ["O", 0.6668, 0.8155, 0.6317], ["O", 0.2247, 0.0626, 0.8485], ["N", 0.5925, 0.8879, 0.8242], ["Ta", 0.6698, 0.681, 0.9396], ["La", 0.2166, 0.8563, 0.8702], ["La", 0.1536, 0.3946, 0.8687], ["O", 0.6107, 0.4366, 0.738], ["O", 0.7539, 0.0906, 0.6908], ["O", 0.8585, 0.7005, 0.9609], ["N", 0.542, 0.4468, 0.6863], ["N", 0.3381, 0.6504, 0.9609], ["N", 0.6353, 0.0819, 0.7766], ["La", 0.8707, 0.2347, 0.8004], ["O", 0.0555, 0.0161, 0.6825], ["Ta", 0.1528, 0.7746, 0.7862], ["O", 0.4446, 0.9783, 0.8539], ["Ta", 0.2274, 0.6916, 0.9373], ["Ta", 0.6781, 0.0156, 0.9431], ["Ta", 0.9155, 0.5992, 0.9321], ["N", 0.6974, 0.0286, 0.9029], ["N", 0.1856, 0.1971, 0.7915], ["O", 0.3176, 0.0653, 0.9006], ["O", 0.1172, 0.3269, 0.9613]]}, "structure_after_r2scan": {"lattice_angstrom": [[9.567, 5.524, 0.0], [-9.567, 5.524, 0.0], [0.0, 0.0, 47.282]], "sites_fractional": [["Ga", 0.9998, 0.4982, 0.5949], ["Ga", 0.165, 0.8299, 0.5934], ["Ga", 0.0047, 0.0009, 0.5929], ["Ga", 0.1687, 0.3345, 0.5989], ["Ga", 0.3315, 0.666, 0.5954], ["Ga", 0.3311, 0.1635, 0.593], ["Ga", 0.4959, 0.4905, 0.5929], ["Ga", 0.6674, 0.8306, 0.594], ["Ga", 0.4994, 0.9991, 0.5869], ["Ga", 0.6631, 0.3336, 0.5921], ["Ga", 0.8328, 0.6647, 0.5863], ["Ga", 0.8376, 0.1636, 0.5946], ["N", 0.1657, 0.6646, 0.5801], ["N", 0.331, 0.9953, 0.5787], ["N", 0.1675, 0.1704, 0.58], ["N", 0.3328, 0.5002, 0.581], ["N", 0.5008, 0.8319, 0.58], ["N", 0.4971, 0.3278, 0.578], ["N", 0.6636, 0.6618, 0.5795], ["N", 0.8342, 0.9961, 0.5799], ["N", 0.6691, 0.1668, 0.5802], ["N", 0.833, 0.4976, 0.5791], ["N", 0.0, 0.8313, 0.5787], ["N", 0.0022, 0.3326, 0.5811], ["Ga", 0.1666, 0.6661, 0.5392], ["Ga", 0.3318, 0.9998, 0.5377], ["Ga", 0.167, 0.1691, 0.5392], ["Ga", 0.3316, 0.4989, 0.5398], ["Ga", 0.4994, 0.831, 0.5383], ["Ga", 0.4991, 0.3327, 0.5379], ["Ga", 0.6645, 0.6658, 0.538], ["Ga", 0.8338, 0.9999, 0.539], ["Ga", 0.6689, 0.168, 0.5382], ["Ga", 0.8342, 0.4985, 0.5378], ["Ga", 0.0015, 0.8349, 0.5376], ["Ga", 0.0018, 0.3334, 0.5399], ["N", 0.0, 0.5, 0.5249], ["N", 0.1667, 0.8333, 0.5249], ["N", 0.0, 0.0, 0.5249], ["N", 0.1667, 0.3333, 0.5249], ["N", 0.3333, 0.6667, 0.5249], ["N", 0.3333, 0.1667, 0.5249], ["N", 0.5, 0.5, 0.5249], ["N", 0.6667, 0.8333, 0.5249], ["N", 0.5, 0.0, 0.5249], ["N", 0.6667, 0.3333, 0.5249], ["N", 0.8333, 0.6667, 0.5249], ["N", 0.8333, 0.1667, 0.5249], ["Ga", 0.0, 0.5, 0.4835], ["Ga", 0.1667, 0.8333, 0.4835], ["Ga", 0.0, 0.0, 0.4835], ["Ga", 0.1667, 0.3333, 0.4835], ["Ga", 0.3333, 0.6667, 0.4835], ["Ga", 0.3333, 0.1667, 0.4835], ["Ga", 0.5, 0.5, 0.4835], ["Ga", 0.6667, 0.8333, 0.4835], ["Ga", 0.5, 0.0, 0.4835], ["Ga", 0.6667, 0.3333, 0.4835], ["Ga", 0.8333, 0.6667, 0.4835], ["Ga", 0.8333, 0.1667, 0.4835], ["N", 0.1667, 0.6667, 0.47], ["N", 0.3333, 1.0, 0.47], ["N", 0.1667, 0.1667, 0.47], ["N", 0.3333, 0.5, 0.47], ["N", 0.5, 0.8333, 0.47], ["N", 0.5, 0.3333, 0.47], ["N", 0.6667, 0.6667, 0.47], ["N", 0.8333, 1.0, 0.47], ["N", 0.6667, 0.1667, 0.47], ["N", 0.8333, 0.5, 0.47], ["N", 0.0, 0.8333, 0.47], ["N", 1.0, 0.3333, 0.47], ["Ga", 0.1667, 0.6667, 0.4286], ["Ga", 0.3333, 1.0, 0.4286], ["Ga", 0.1667, 0.1667, 0.4286], ["Ga", 0.3333, 0.5, 0.4286], ["Ga", 0.5, 0.8333, 0.4286], ["Ga", 0.5, 0.3333, 0.4286], ["Ga", 0.6667, 0.6667, 0.4286], ["Ga", 0.8333, 1.0, 0.4286], ["Ga", 0.6667, 0.1667, 0.4286], ["Ga", 0.8333, 0.5, 0.4286], ["Ga", 0.0, 0.8333, 0.4286], ["Ga", 1.0, 0.3333, 0.4286], ["N", 0.0, 0.5, 0.4151], ["N", 0.1667, 0.8333, 0.4151], ["N", 0.0, 0.0, 0.4151], ["N", 0.1667, 0.3333, 0.4151], ["N", 0.3333, 0.6667, 0.4151], ["N", 0.3333, 0.1667, 0.4151], ["N", 0.5, 0.5, 0.4151], ["N", 0.6667, 0.8333, 0.4151], ["N", 0.5, 0.0, 0.4151], ["N", 0.6667, 0.3333, 0.4151], ["N", 0.8333, 0.6667, 0.4151], ["N", 0.8333, 0.1667, 0.4151], ["Ga", 0.0, 0.5, 0.3737], ["Ga", 0.1667, 0.8333, 0.3737], ["Ga", 0.0, 0.0, 0.3737], ["Ga", 0.1667, 0.3333, 0.3737], ["Ga", 0.3333, 0.6667, 0.3737], ["Ga", 0.3333, 0.1667, 0.3737], ["Ga", 0.5, 0.5, 0.3737], ["Ga", 0.6667, 0.8333, 0.3737], ["Ga", 0.5, 0.0, 0.3737], ["Ga", 0.6667, 0.3333, 0.3737], ["Ga", 0.8333, 0.6667, 0.3737], ["Ga", 0.8333, 0.1667, 0.3737], ["N", 0.1667, 0.6667, 0.3602], ["N", 0.3333, 1.0, 0.3602], ["N", 0.1667, 0.1667, 0.3602], ["N", 0.3333, 0.5, 0.3602], ["N", 0.5, 0.8333, 0.3602], ["N", 0.5, 0.3333, 0.3602], ["N", 0.6667, 0.6667, 0.3602], ["N", 0.8333, 1.0, 0.3602], ["N", 0.6667, 0.1667, 0.3602], ["N", 0.8333, 0.5, 0.3602], ["N", 0.0, 0.8333, 0.3602], ["N", 1.0, 0.3333, 0.3602], ["H", 0.3333, 1.0, 0.3386], ["H", 0.1667, 0.1667, 0.3386], ["H", 0.3333, 0.5, 0.3386], ["H", 0.5, 0.8333, 0.3386], ["H", 0.6667, 0.6667, 0.3386], ["H", 0.6667, 0.1667, 0.3386], ["H", 0.8333, 0.5, 0.3386], ["H", 0.0, 0.8333, 0.3386], ["H", 1.0, 0.3333, 0.3386], ["Ga", 0.0056, 0.507, 0.9979], ["Ga", 0.1764, 0.8317, 0.0], ["Ga", 0.9987, 0.0019, 0.0077], ["Ga", 0.157, 0.333, 0.9993], ["Ga", 0.3359, 0.6642, 0.9987], ["Ga", 0.3319, 0.1727, 0.9985], ["Ga", 0.5066, 0.5051, 0.0004], ["Ga", 0.6665, 0.8345, 0.9984], ["Ga", 0.4977, 0.9993, 0.9991], ["Ga", 0.6674, 0.3347, 0.0067], ["Ga", 0.8345, 0.6711, 0.9996], ["Ga", 0.8364, 0.1746, 0.9982], ["N", 0.17, 0.6665, 0.0146], ["N", 0.3358, 0.0069, 0.013], ["N", 0.1645, 0.1704, 0.0143], ["N", 0.3327, 0.4938, 0.0132], ["N", 0.5015, 0.835, 0.0134], ["N", 0.5002, 0.3343, 0.014], ["N", 0.6723, 0.6739, 0.0145], ["N", 0.8324, 0.0046, 0.0136], ["N", 0.6665, 0.1668, 0.0137], ["N", 0.8349, 0.5043, 0.0131], ["N", 0.0059, 0.8359, 0.013], ["N", 0.9964, 0.3382, 0.014], ["Ga", 0.1675, 0.666, 0.0548], ["Ga", 0.3342, 0.0011, 0.0542], ["Ga", 0.1683, 0.1695, 0.0556], ["Ga", 0.3328, 0.4994, 0.0542], ["Ga", 0.4996, 0.8328, 0.0542], ["Ga", 0.4984, 0.3335, 0.0554], ["Ga", 0.6673, 0.6681, 0.0549], ["Ga", 0.8306, 0.0003, 0.0552], ["Ga", 0.6664, 0.1647, 0.0552], ["Ga", 0.8358, 0.502, 0.0551], ["Ga", 0.0013, 0.832, 0.0553], ["Ga", 0.9996, 0.3343, 0.0545], ["N", 0.0, 0.5, 0.0685], ["N", 0.1667, 0.8333, 0.0685], ["N", 0.0, 0.0, 0.0685], ["N", 0.1667, 0.3333, 0.0685], ["N", 0.3333, 0.6667, 0.0685], ["N", 0.3333, 0.1667, 0.0685], ["N", 0.5, 0.5, 0.0685], ["N", 0.6667, 0.8333, 0.0685], ["N", 0.5, 0.0, 0.0685], ["N", 0.6667, 0.3333, 0.0685], ["N", 0.8333, 0.6667, 0.0685], ["N", 0.8333, 0.1667, 0.0685], ["Ga", 0.0, 0.5, 0.1099], ["Ga", 0.1667, 0.8333, 0.1099], ["Ga", 0.0, 0.0, 0.1099], ["Ga", 0.1667, 0.3333, 0.1099], ["Ga", 0.3333, 0.6667, 0.1099], ["Ga", 0.3333, 0.1667, 0.1099], ["Ga", 0.5, 0.5, 0.1099], ["Ga", 0.6667, 0.8333, 0.1099], ["Ga", 0.5, 0.0, 0.1099], ["Ga", 0.6667, 0.3333, 0.1099], ["Ga", 0.8333, 0.6667, 0.1099], ["Ga", 0.8333, 0.1667, 0.1099], ["N", 0.1667, 0.6667, 0.1234], ["N", 0.3333, 1.0, 0.1234], ["N", 0.1667, 0.1667, 0.1234], ["N", 0.3333, 0.5, 0.1234], ["N", 0.5, 0.8333, 0.1234], ["N", 0.5, 0.3333, 0.1234], ["N", 0.6667, 0.6667, 0.1234], ["N", 0.8333, 1.0, 0.1234], ["N", 0.6667, 0.1667, 0.1234], ["N", 0.8333, 0.5, 0.1234], ["N", 0.0, 0.8333, 0.1234], ["N", 1.0, 0.3333, 0.1234], ["Ga", 0.1667, 0.6667, 0.1648], ["Ga", 0.3333, 1.0, 0.1648], ["Ga", 0.1667, 0.1667, 0.1648], ["Ga", 0.3333, 0.5, 0.1648], ["Ga", 0.5, 0.8333, 0.1648], ["Ga", 0.5, 0.3333, 0.1648], ["Ga", 0.6667, 0.6667, 0.1648], ["Ga", 0.8333, 1.0, 0.1648], ["Ga", 0.6667, 0.1667, 0.1648], ["Ga", 0.8333, 0.5, 0.1648], ["Ga", 0.0, 0.8333, 0.1648], ["Ga", 1.0, 0.3333, 0.1648], ["N", 0.0, 0.5, 0.1783], ["N", 0.1667, 0.8333, 0.1783], ["N", 0.0, 0.0, 0.1783], ["N", 0.1667, 0.3333, 0.1783], ["N", 0.3333, 0.6667, 0.1783], ["N", 0.3333, 0.1667, 0.1783], ["N", 0.5, 0.5, 0.1783], ["N", 0.6667, 0.8333, 0.1783], ["N", 0.5, 0.0, 0.1783], ["N", 0.6667, 0.3333, 0.1783], ["N", 0.8333, 0.6667, 0.1783], ["N", 0.8333, 0.1667, 0.1783], ["Ga", 0.0, 0.5, 0.2197], ["Ga", 0.1667, 0.8333, 0.2197], ["Ga", 0.0, 0.0, 0.2197], ["Ga", 0.1667, 0.3333, 0.2197], ["Ga", 0.3333, 0.6667, 0.2197], ["Ga", 0.3333, 0.1667, 0.2197], ["Ga", 0.5, 0.5, 0.2197], ["Ga", 0.6667, 0.8333, 0.2197], ["Ga", 0.5, 0.0, 0.2197], ["Ga", 0.6667, 0.3333, 0.2197], ["Ga", 0.8333, 0.6667, 0.2197], ["Ga", 0.8333, 0.1667, 0.2197], ["N", 0.1667, 0.6667, 0.2333], ["N", 0.3333, 1.0, 0.2333], ["N", 0.1667, 0.1667, 0.2333], ["N", 0.3333, 0.5, 0.2333], ["N", 0.5, 0.8333, 0.2333], ["N", 0.5, 0.3333, 0.2333], ["N", 0.6667, 0.6667, 0.2333], ["N", 0.8333, 1.0, 0.2333], ["N", 0.6667, 0.1667, 0.2333], ["N", 0.8333, 0.5, 0.2333], ["N", 0.0, 0.8333, 0.2333], ["N", 1.0, 0.3333, 0.2333], ["H", 0.3333, 1.0, 0.2548], ["H", 0.1667, 0.1667, 0.2548], ["H", 0.3333, 0.5, 0.2548], ["H", 0.5, 0.8333, 0.2548], ["H", 0.6667, 0.6667, 0.2548], ["H", 0.6667, 0.1667, 0.2548], ["H", 0.8333, 0.5, 0.2548], ["H", 0.0, 0.8333, 0.2548], ["H", 1.0, 0.3333, 0.2548], ["N", 0.3226, 0.8435, 0.7924], ["N", 0.8259, 0.1776, 0.9582], ["La", 0.9865, 0.9497, 0.8166], ["La", 0.83, 0.9649, 0.6624], ["N", 0.4389, 0.1145, 0.7316], ["La", 0.7254, 0.261, 0.8729], ["O", 0.5241, 0.6265, 0.9105], ["Ta", 0.5815, 0.2005, 0.7636], ["O", 0.0224, 0.9881, 0.6307], ["O", 0.3338, 0.788, 0.9071], ["O", 0.0428, 0.7485, 0.8237], ["Ta", 0.695, 0.5757, 0.7094], ["N", 0.4833, 0.2421, 0.793], ["O", 0.1571, 0.8386, 0.6316], ["O", 0.1251, 0.6939, 0.7448], ["N", 0.6887, 0.8483, 0.9582], ["O", 0.7684, 0.3579, 0.7754], ["N", 0.3322, 0.144, 0.6317], ["N", 0.0585, 0.725, 0.9135], ["La", 0.6845, 0.5199, 0.7827], ["O", 0.1973, 0.8765, 0.684], ["N", 0.1499, 0.6012, 0.8557], ["N", 0.9532, 0.2347, 0.9003], ["O", 0.883, 0.0307, 0.7818], ["N", 0.0062, 0.5286, 0.9587], ["La", 0.1535, 0.654, 0.6641], ["O", 0.2568, 0.2722, 0.897], ["La", 0.0316, 0.8432, 0.7216], ["La", 0.6573, 0.5806, 0.8659], ["Ta", 0.9929, 0.5432, 0.8339], ["O", 0.9415, 0.348, 0.8403], ["O", 0.3244, 0.3224, 0.8433], ["N", 0.446, 0.4842, 0.7926], ["La", 0.7248, 0.9056, 0.7456], ["O", 0.6918, 0.7353, 0.6915], ["O", 0.5024, 0.8853, 0.7158], ["O", 0.6537, 0.3431, 0.6304], ["Ta", 0.1747, 0.9946, 0.6562], ["Ta", 0.5744, 0.0826, 0.7053], ["O", 0.5324, 0.7381, 0.7685], ["O", 0.9743, 0.9838, 0.9129], ["O", 0.748, 0.5973, 0.9125], ["Ta", 0.5416, 0.6814, 0.8101], ["O", 0.3017, 0.1783, 0.6812], ["La", 0.4863, 0.6277, 0.6607], ["La", 0.1636, 0.9909, 0.9356], ["O", 0.4703, 0.6099, 0.8478], ["N", 0.2538, 0.2665, 0.7327], ["La", 0.3264, 0.4227, 0.9372], ["Ta", 0.349, 0.2966, 0.8041], ["La", 0.5092, 0.8066, 0.8751], ["Ta", 0.9732, 0.3376, 0.9333], ["Ta", 0.8727, 0.024, 0.8876], ["O", 0.6615, 0.1542, 0.8306], ["Ta", 0.081, 0.1736, 0.7559], ["Ta", 0.4854, 0.2937, 0.6536], ["La", 0.3486, 0.7003, 0.7404], ["O", 0.302, 0.5781, 0.6942], ["Ta", 0.3334, 0.1927, 0.8725], ["N", 0.86, 0.5812, 0.6999], ["La", 0.933, 0.4458, 0.7355], ["O", 0.7517, 0.8347, 0.875], ["O", 0.8482, 0.4031, 0.9152], ["N", 0.5516, 0.1823, 0.6751], ["O", 0.7141, 0.2355, 0.7268], ["O", 0.3337, 0.6827, 0.6336], ["O", 0.1762, 0.347, 0.6375], ["O", 0.1579, 0.493, 0.9161], ["N", 0.547, 0.5233, 0.962], ["O", 0.2053, 0.8291, 0.9622], ["O", 0.7669, 0.6921, 0.7436], ["La", 0.1685, 0.3304, 0.6849], ["O", 0.9592, 0.0947, 0.8521], ["O", 0.0697, 0.8792, 0.7729], ["O", 0.8318, 0.1483, 0.6327], ["O", 0.0359, 0.5494, 0.7932], ["O", 0.9823, 0.5048, 0.6327], ["O", 0.5194, 0.0074, 0.9605], ["O", 0.4922, 0.4598, 0.6308], ["O", 0.8209, 0.505, 0.8527], ["O", 0.5309, 0.3037, 0.8729], ["O", 0.3017, 0.1936, 0.9618], ["O", 0.9678, 0.018, 0.7318], ["Ta", 0.5015, 0.9743, 0.8148], ["O", 0.0147, 0.2999, 0.7548], ["La", 0.8129, 0.3088, 0.6612], ["Ta", 0.4114, 0.2647, 0.7165], ["N", 0.7162, 0.6973, 0.815], ["O", 0.009, 0.4074, 0.6911], ["O", 0.6622, 0.8076, 0.6319], ["O", 0.2095, 0.0459, 0.8473], ["N", 0.58, 0.8676, 0.8236], ["Ta", 0.6604, 0.6711, 0.939], ["La", 0.1982, 0.8364, 0.8688], ["La", 0.1418, 0.3793, 0.8666], ["O", 0.5874, 0.4089, 0.737], ["O", 0.7391, 0.0779, 0.6899], ["O", 0.8489, 0.6909, 0.9607], ["N", 0.5106, 0.4283, 0.6865], ["N", 0.3313, 0.6462, 0.9604], ["N", 0.6122, 0.0583, 0.7765], ["La", 0.8459, 0.2053, 0.8001], ["O", 0.0364, 0.9857, 0.6822], ["Ta", 0.1337, 0.7571, 0.7853], ["O", 0.4232, 0.9521, 0.8525], ["Ta", 0.2163, 0.6804, 0.9366], ["Ta", 0.6722, 0.0063, 0.9431], ["Ta", 0.9048, 0.589, 0.9316], ["N", 0.6881, 0.0152, 0.903], ["N", 0.1556, 0.1788, 0.7926], ["O", 0.3076, 0.0496, 0.899], ["O", 0.1115, 0.32, 0.9612]]}, "definitions": "The barrier for holes is the channel's valence edge less the insulator's, and that for electrons is the insulator's conduction edge less the channel's. By our own rule, the glass's valence edge passes over one filled level for every 20 anions, which in oxides usually puts it 0.2 to 0.7 eV under the highest, and with nitrogen can put it further. Its conduction edge passes over up to as many empty levels that are spread over fewer than ten atoms.", "run_times": ["r²SCAN and HSE06 on the channel's crystal (4 atoms): 11 s on 16 vCPUs (Intel Xeon).", "melt, quench and vibrations of the glass with PET-MAD, 6 runs (93 atoms): 2,244 to 2,349 s each on 4 vCPUs (AMD EPYC).", "r²SCAN relaxation of the glass in the DFT code, 6 runs (93 atoms): 164 to 508 s each on 16 vCPUs (AMD EPYC, Intel Xeon).", "levels of the glass in the DFT code, once with HSE06 and twice with dielectric-dependent PBE0, 6 runs (93 atoms): 208 to 1,402 s each on 16 vCPUs (AMD EPYC, Intel Xeon).", "melt and quench of the insulator on the channel with PET-MAD, 10 runs (280 atoms): 1,127 to 1,968 s each on 16 vCPUs (AMD EPYC).", "r²SCAN relaxation of the stack in the DFT code, 10 runs (370 atoms): 509 to 1,517 s each on 16 vCPUs (AMD EPYC, Intel Xeon)."]}